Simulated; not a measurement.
{"formula": "Li2HfF6", "space_group": "P-31m", "property": "point defect", "of": {"defect": "Ta on Hf's site"}, "method": {"name": "r²SCAN supercell at one k-point, searched from several starting structures in PBEsol, corrected for its size, and set against HSE06's band edges", "program": "VASP 6.6.1, with our DFT code for the band edges and the permittivity, and pydefect 0.10.1 for the correction"}, "notes": ["Charges from +1 to −3 were calculated, in a supercell of 72 atoms whose images lie 9.9 Å apart. There, at one mean-value k-point, away from Γ, VASP relaxed 20 defect structures with PBEsol, and then, with r²SCAN, the best at each charge that the defect held. A relaxation stops, often at its first step in the second functional, once it is predicted to gain under 4 meV more in the first or 8 meV in the second, and that gain is counted. One that runs out of steps may have up to 50 meV left. The size correction (after Kumagai and Oba) uses a static permittivity of 7.9 to 9.8 by axis.", "The band edges are HSE06's, by our DFT code, 9.9 eV apart. Aligned by the mean electrostatic potential, HSE06's valence-band top lies 1.06 eV below r²SCAN's, and its conduction-band bottom 0.59 eV above r²SCAN's, whose gap is 8.25 eV with the supercell's settings. These values leave out spin–orbit coupling, which narrows the ground state's gap by 0.08 eV. Unless it is said below, a deep level stays put while those edges move, so its depth changes by that edge's shift.", "Each charge's spin was chosen at a k-point that splits degenerate levels, and in PBEsol unless another came close there, so a higher one may be the true one. Only the nearest neighbours are listed, so longer bonds may be left out.", "Spin–orbit coupling is left out, though it is strong in the 5d shell of Ta, so any level or spin that involves that shell is less sure.", "The remaining notes are on the crystal's structure and ground state.", "The gap of a halide in r²SCAN is typically 25 to 35% too narrow, by our tests."], "caution": "Some of these results are doubtful; see the notes after them.", "values": {"stable_charges": null, "transition_levels": null}, "structure": {"cell": {"a": 4.942, "c": 4.62}, "sites": [["Li", "2c", "1/3", "2/3", 0], ["Hf", "1b", 0, 0, 0.5], ["F", "6k", 0.3293, 0, 0.2442]], "relaxed_in": "r²SCAN", "starting_structure": "a measured one from the Crystallography Open Database"}, "ground_state": {"method": "r²SCAN", "program": "our DFT code", "energy_above_hull_meV_per_atom": 0, "magnetic_order": "none"}, "notes_on_the_results": {"notes": ["The defect's levels aren't settled, since at a charge of −3 a run didn't finish or didn't settle.", "The study goes on without counting those runs of the defect, so none of the numbers below is settled. As the Fermi level rises through the gap, the defect's charge goes from +1 to 0, then −1. (+1/0) lies 6.76 eV above the valence-band top and 3.14 eV below the conduction-band bottom. (0/−1) lies 8.45 eV above the valence-band top and 1.45 eV below the conduction-band bottom. A missing state could only deepen the donor level.", "At a charge of +1, it has 6 F at 1.92 Å, where Hf had 6 F at 2.01 Å. At a charge of 0, with one unpaired electron and 91% of the atoms' spin on one Ta, it has 6 F at 1.98 to 2.02 Å, where Hf had 6 F at 2.01 Å. At a charge of −1, with two unpaired electrons and 92% of the atoms' spin on one Ta, it has 6 F at 2.08 to 2.12 Å, where Hf had 6 F at 2.01 Å.", "Formation energy, not settled: −0.65 eV with the Fermi level in mid-gap (−5.60 eV at the valence-band top and −0.29 eV at the conduction-band bottom), under the conditions of growth that favour the defect most, with chemical potentials, counted from the elements at 0 K, of 0.00 eV for Ta and −3.41 eV for Hf, in equilibrium with elemental Ta, solid Li₄HfF₈ (structure by analogy) and solid LiTaF₆ from the Materials Project. Where the energy is below zero, the defect would form until it had moved the Fermi level.", "At a charge of 0 the defect can capture a hole from the valence-band top, which frees 6.76 eV. Its luminescence isn't settled, since its levels aren't, so these numbers are only for information. The atoms then move, by 1.9 amu^½ Å in mass-weighted distance, and give 1.79 eV to phonons, so the emission peaks at 4.97 eV. Of that relaxation, 0.76 eV is the correction for the cell's size, mostly for the ions' polarisation beyond it. The motion and its forces are only those within the cell. By the forces that set off that motion, the phonons' mean energy is 70 meV, and so the Huang–Rhys factor is 26. That makes the band 0.83 eV wide at half its height in the cold, and 0.89 eV at 300 K. The two states' parabolas cross 3.4 eV up, which is the classical barrier to capture without light. Any error in HSE06's gap passes into these energies.", "At a charge of −3 at least one starting structure didn't settle, or rearranged the whole cell, and is left out. Where Ta has a partly filled d or f shell, its levels are less sure, since r²SCAN misplaces such a shell. At a charge of −2 a state with one unpaired electron lay lowest in PBEsol, but had some of its charge in a band. So the one that was kept, with three unpaired electrons, may be an excited state, and that charge more stable than it seems.", "The remaining notes are on the crystal's structure and ground state.", "Learned potentials relaxed some other structures of this formula and put them higher, and DFT didn't calculate them, so one may still be lower."], "on_the_method": {"known_error": "Twenty donors' levels were 0.15 eV from measured ones on average, but the seven deeper than 0.1 eV were 0.4 off and the worst 1.4; formation energies were 0.5 eV off for Schottky and Frenkel pairs, nearly all in halides, and a like calculation of neutral oxygen vacancies was 0.8 eV off."}}, "run_times": {"this_property": ["Our DFT code, r²SCAN single point (9 atoms, 5×5×5 k-mesh): 7 s on 4 vCPUs (Intel Xeon).", "Our DFT code, HSE06 single point with band energies (9 atoms, 4×4×4 k-mesh, bands at 2 k-points): 8 s on 16 vCPUs (AMD EPYC).", "Our DFT code, r²SCAN single point with band energies (9 atoms, 252 k-points, bands at 4 k-points): 10 s on 4 vCPUs (Intel Xeon).", "Our DFT code, r²SCAN DFPT Γ-point phonons, permittivity and Born charges with their ground state (9 atoms, 5×5×5 k-mesh, further k-points of its own for the field's response): 13 s on 16 vCPUs (Intel Xeon).", "pydefect, finite-size charge corrections, 24 runs: 2 to 4 s each on 4 vCPUs, summing to 51 s.", "Its runs, timed or not, include those on the perfect crystal, and any on an element, but not those behind its hull of competing phases."]}}